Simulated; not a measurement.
{"formula": "Ca2YZn3", "space_group": "P4/mmm", "property": "Bader charges", "method": {"name": "r²SCAN, with Bader's analysis of the density", "program": "our DFT code", "known_error": "In our tests on over 100 crystals, our DFT code's and VASP's mean charges of an element differed by 0.01 e in the median, and by about 0.3 e at most, in perchlorates, where our DFT code's match a calculation with all the electrons."}, "notes": ["Sites are numbered by element in the order of the structure's list, and are given only where an element's atoms differ by 0.05 e or more.", "A Bader charge is not an oxidation state: in a salt it's usually smaller, and in an alloy it also counts how the atoms share the space.", "Our own script averages the atoms' charges, and gives any maximum of the density on a bond between two like atoms of a non-metal or metalloid to those atoms.", "Electrons between the atoms, as in an electride, count as an atom's unless the density has a maximum there."], "values": {"mean_charges_e": {"Ca": 1.29, "Y": 1.48, "Zn": -1.35}, "charges_of_unlike_sites_e": {"Zn1": -1.3, "Zn2": -1.38}, "mean_basin_volumes_Å3": {"Ca": 15.3, "Y": 17.9, "Zn": 31.3}}, "structure": {"cell": {"a": 3.619, "c": 10.869}, "sites": [["Ca", "2g", 0, 0, 0.3304], ["Y", "1a", 0, 0, 0], ["Zn", "1d", 0.5, 0.5, 0.5], ["Zn", "2h", 0.5, 0.5, 0.1552]], "relaxed_in": "r²SCAN", "starting_structure": "a calculated one from the Alexandria database"}, "ground_state": {"method": "r²SCAN", "program": "our DFT code", "energy_above_hull_meV_per_atom": 26, "magnetic_order": "none"}, "run_times": {"this_property": ["Our DFT code, r²SCAN single point with Bader charges (6 atoms, 588 k-points): 14 s on 4 vCPUs (AMD EPYC)."]}}